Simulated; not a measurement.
{"formula": "ReNCl4", "space_group": "I4", "property": "orbital make-up of the electronic states", "method": {"name": "r²SCAN+rVV10, with Löwdin's projections of the states", "program": "our DFT code", "known_error": "In our tests on 61 crystals, our DFT code and VASP agreed within 0.05 eV on a centre and 1 point on a share nine times in ten, but another choice of orbitals often changes a share by 10 to 60% of itself, and typically moves a centre by 0.1 eV, or by 0.3 for an early metal's d and 0.7 for a metal's p."}, "notes": ["Our DFT code projects the states on free atoms' orbitals, made orthogonal by Löwdin's method, and our own script averages over energy, so counts and shares are approximate.", "A shell's centre is the mean energy of the middle 80% of its filled states, over all its element's atoms, and its marks are the means around their 10% and 90% points. Its count includes its share of the bonds, so a formally empty shell has one too.", "What a shell has below the lowest energy that is counted, as in the 2s bands of N, O and F, is left out, so its count can be short.", "Energies are from the valence-band top, and states are counted down to −12 eV. A shell may have gaps between its marks, so its centre is a mean and needn't be a level. Weight in a distant band can pull a mark far out, and the centre too.", "The shares of the highest filled and the lowest empty state are means over any states that are degenerate with them. Those within 0.3 eV can differ, since a flatter band nearby can outweigh that state.", "The rest of the states lies in shells that aren't named, such as most elements' outer s, or in no orbital, as between the atoms. Most metals' empty p shells aren't projected on, so their neighbours' counts and shares take in part of that weight.", "These states are calculated without spin–orbit coupling, which would split Re 5d.", "The remaining notes are on the crystal's structure and ground state.", "The gap of a halide in r²SCAN+rVV10 is typically 25 to 35% too narrow, by our tests."], "caution": "The crystal's structure or ground state is in some doubt; see the notes after the results.", "values": {"filled_shells": {"Re 5d": {"electrons_per_atom": 4.5, "centre_eV": -3.94, "lower_mark_eV": -4.8, "upper_mark_eV": -2.2}, "N 2p": {"electrons_per_atom": 3.5, "centre_eV": -2.88, "lower_mark_eV": -5.1, "upper_mark_eV": -0.5}, "Cl 3p": {"electrons_per_atom": 5.2, "centre_eV": -1.71, "lower_mark_eV": -4.3, "upper_mark_eV": -0.3}}, "shares_within_0.3_eV_of_the_valence_band_top_percent": {"Cl 3p": 91, "N 2p": 6, "Re 5d": 2, "the rest": 1}, "shares_within_0.3_eV_of_the_conduction_band_bottom_percent": {"Re 5d": 56, "Cl 3p": 42, "the rest": 2}, "shares_of_the_highest_filled_state_percent": {"Cl 3p": 86, "N 2p": 11, "Re 5d": 3, "the rest": 1}, "shares_of_the_lowest_empty_state_percent": {"Re 5d": 62, "Cl 3p": 36, "the rest": 2}}, "structure": {"cell": {"a": 8.216, "c": 4.002}, "sites": [["Re", "2a", 0, 0, 0], ["N", "2a", 0, 0, 0.4161], ["Cl", "8c", 0.0756, 0.7351, 0.9121]], "relaxed_in": "r²SCAN+rVV10", "starting_structure": "a calculated one from the Materials Project"}, "ground_state": {"method": "r²SCAN+rVV10", "program": "our DFT code", "energy_above_hull_meV_per_atom": 108, "magnetic_order": "none"}, "notes_on_the_results": {"notes": ["The remaining notes are on the crystal's structure and ground state.", "Learned potentials relaxed some other structures of this formula and put them higher, and DFT didn't calculate them, so one may still be lower."]}, "run_times": {"this_property": ["Our DFT code, r²SCAN+rVV10 single point with density of states (6 atoms, 7×7×7 k-mesh, 16×16×16 k-mesh for the density of states): 28 s on 16 vCPUs (AMD EPYC)."]}}